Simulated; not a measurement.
{"formula": "C2H7N7O", "space_group": "P2_1/c", "property": "Bader charges", "method": {"name": "r²SCAN+rVV10, with Bader's analysis of the density", "program": "our DFT code", "known_error": "In our tests on over 100 crystals, our DFT code's and VASP's mean charges of an element differed by 0.01 e in the median, and by about 0.3 e at most, in perchlorates, where our DFT code's match a calculation with all the electrons."}, "notes": ["Sites are numbered by element in the order of the structure's list, and are given only where an element's atoms differ by 0.05 e or more.", "A Bader charge is not an oxidation state: in a salt it's usually smaller, and in an alloy it also counts how the atoms share the space.", "Our own script averages the atoms' charges, and gives any maximum of the density on a bond between two like atoms of a non-metal or metalloid to those atoms.", "The remaining notes are on the crystal's structure and ground state.", "In a crystal of molecules, the gap in r²SCAN+rVV10 was typically 35 to 45% narrower than by G₀W₀ in our tests."], "structure": {"cell": {"a": 3.435, "b": 17.31, "c": 9.648, "beta": 99.29}, "sites": [["C", "4e", 0.1354, 0.1548, 0.0766], ["C", "4e", 0.3409, 0.0327, 0.6724], ["H", "4e", 0.0926, 0.0635, 0.4575], ["H", "4e", 0.0614, 0.5539, 0.3588], ["H", "4e", 0.0534, 0.6927, 0.6227], ["H", "4e", 0.1772, 0.5723, 0.5408], ["H", "4e", 0.2287, 0.2409, 0.4911], ["H", "4e", 0.4586, 0.2259, 0.2171], ["H", "4e", 0.4467, 0.1302, 0.2659], ["O", "4e", 0.2274, 0.5364, 0.1841], ["N", "4e", 0.0101, 0.584, 0.445], ["N", "4e", 0.1032, 0.2059, 0.9729], ["N", "4e", 0.2703, 0.0763, 0.5533], ["N", "4e", 0.3149, 0.1746, 0.2067], ["N", "4e", 0.4288, 0.1465, 0.5796], ["N", "4e", 0.4055, 0.6464, 0.7902], ["N", "4e", 0.4493, 0.578, 0.7288]], "relaxed_in": "r²SCAN+rVV10", "starting_structure": "a calculated one from the Materials Cloud three-dimensional crystals database, as copied in the data set Massive Atomic Diversity"}, "values": {"mean_charges_e": {"C": 1.83, "H": 0.5, "O": -1.3, "N": -0.84}, "charges_of_unlike_sites_e": {"H1": 0.56, "H2": 0.5, "H3": 0.49, "H4": 0.51, "H5": 0.5, "H6": 0.46, "H7": 0.49, "N1": -1.33, "N2": -1.35, "N3": -0.88, "N4": -1.28, "N5": -0.15, "N6": -0.17, "N7": -0.73}, "mean_basin_volumes_Å3": {"C": 4.2, "H": 2.6, "O": 15.2, "N": 14.1}}, "ground_state": {"method": "r²SCAN+rVV10", "program": "our DFT code", "energy_above_hull_meV_per_atom": 112, "magnetic_order": "none"}, "run_times": {"this_property": ["Our DFT code, r²SCAN+rVV10 single point with Bader charges (68 atoms, 80 k-points): 33 s on 16 vCPUs (AMD EPYC)."]}}